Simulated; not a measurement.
{"formula": "Ca2Ir3CuSi4", "space_group": "P-4m2", "property": "Bader charges", "method": {"name": "r²SCAN, with Bader's analysis of the density", "program": "our DFT code", "known_error": "In our tests on over 100 crystals, our DFT code's and VASP's mean charges of an element differed by 0.01 e in the median, and by about 0.3 e at most, in perchlorates, where our DFT code's match a calculation with all the electrons."}, "notes": ["Sites are numbered by element in the order of the structure's list, and are given only where an element's atoms differ by 0.05 e or more.", "A Bader charge is not an oxidation state: in a salt it's usually smaller, and in an alloy it also counts how the atoms share the space.", "Our own script averages the atoms' charges, and gives any maximum of the density on a bond between two like atoms of a non-metal or metalloid to those atoms.", "Electrons between the atoms, as in an electride, count as an atom's unless the density has a maximum there.", "The values leave out spin–orbit coupling."], "values": {"mean_charges_e": {"Ca": 1.42, "Ir": -2.12, "Cu": -0.11, "Si": 0.91}, "charges_of_unlike_sites_e": {"Ir1": -1.8, "Ir2": -2.28, "Si1": 1.26, "Si2": 1.23, "Si3": 0.58}, "mean_basin_volumes_Å3": {"Ca": 12.5, "Ir": 26.0, "Cu": 14.0, "Si": 12.4}}, "structure": {"cell": {"a": 4.092, "c": 9.951}, "sites": [["Ca", "2g", 0, 0.5, 0.2508], ["Ir", "1a", 0, 0, 0], ["Ir", "2g", 0, 0.5, 0.6287], ["Cu", "1b", 0.5, 0.5, 0], ["Si", "1c", 0.5, 0.5, 0.5], ["Si", "1d", 0, 0, 0.5], ["Si", "2g", 0, 0.5, 0.8719]], "relaxed_in": "r²SCAN", "starting_structure": "a calculated one from the Alexandria database"}, "ground_state": {"method": "r²SCAN", "program": "our DFT code", "energy_above_hull_meV_per_atom": 87, "magnetic_order": "none"}, "run_times": {"this_property": ["Our DFT code, r²SCAN single point with Bader charges (10 atoms, 576 k-points): 37 s on 4 vCPUs (AMD EPYC)."]}}